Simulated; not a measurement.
{"formula": "TiGeO4", "space_group": "P2_1/c", "property": "point defect", "of": {"defect": "Cr on Ti's site"}, "method": {"name": "r²SCAN supercell at one k-point, searched from several starting structures in PBEsol, relaxed in VASP, given its energies by single points in our DFT code, corrected for its size, and set against HSE06's band edges", "program": "VASP 6.6.1 for the supercells' structures, with our DFT code for their energies, our DFT code for the band edges and the permittivity, and pydefect 0.10.1 for the correction", "known_error": "Twenty-nine levels of Ti to Cu, nearly all in tetrahedral semiconductors, were 0.2 eV from measured ones on average, but both in gaps of over 3.5 eV were 0.8 too high; formation energies were 0.5 eV off for Schottky and Frenkel pairs, nearly all in halides, and a like calculation of neutral oxygen vacancies was 0.8 eV off. All those tests but the oxygen vacancies' had VASP's energies for the supercells, and not our DFT code's. The cells weren't relaxed again in our DFT code, which would usually change the energies only slightly. A capture's relaxation and emission peak are more sensitive to that."}, "notes": ["Charges from +2 to −2 were calculated, in a supercell of 96 atoms whose images lie 10.7 Å apart. There, at one mean-value k-point, away from Γ, VASP relaxed 27 defect structures with PBEsol, and then, with r²SCAN, the best at each charge that the defect held. A relaxation stops, often at its first step in the second functional, once it is predicted to gain under 4 meV more in the first or 8 meV in the second, and that gain is counted. One that runs out of steps may have up to 50 meV left. The size correction (after Kumagai and Oba) uses a static permittivity of 33 to 188 by axis.", "The remaining notes are on the crystal's structure and ground state.", "The gap in r²SCAN is typically 20 to 30% too narrow, by our tests."], "caution": "Some of these results are doubtful; see the notes after them.", "values": {"host_band_gap_eV": 3.22, "stable_charges": [2, 1, 0, -1], "transition_levels": [{"charges": "+2/+1", "above_valence_band_eV": 0.05, "below_conduction_band_eV": 3.17}, {"charges": "+1/0", "above_valence_band_eV": 0.92, "below_conduction_band_eV": 2.3}, {"charges": "0/-1", "above_valence_band_eV": 1.49, "below_conduction_band_eV": 1.73}], "formation_energy_with_fermi_level_at_valence_band_top_eV": {"+2": -0.79, "+1": -0.74, "0": 0.18, "-1": 1.67}, "formation_energy_with_fermi_level_in_mid_gap_eV": 0.06, "growth_for_these_energies": {"favours_the_defect": "most", "chemical_potentials_from_elements_at_0_K_eV": {"Cr": -4.44, "Ti": -7.78}, "in_equilibrium_with": ["the phases into which the crystal would decompose, in its place", "O₂ gas at 1000 K and 1 bar", "solid TiO₂ from the Materials Project", "solid Cr₂O₃ from the Materials Project"]}, "unpaired_electrons": {"+2": null, "+1": 1, "0": 2, "-1": 3}, "capture_of_a_carrier": {"charge_before": 0, "captures": "electron", "zero_phonon_line_eV": 1.73, "relaxation_energy_eV": 0.8, "mean_phonon_energy_meV": 82, "huang_rhys_factor": 9.8, "classical_barrier_to_nonradiative_capture_eV": 0.27, "emission_peak_if_radiative_eV": 0.93, "emission_width_at_300_K_eV": 0.63}}, "structure": {"cell": {"a": 5.373, "b": 4.492, "c": 5.347, "beta": 113.47}, "sites": [["Ti", "2a", 0, 0, 0], ["Ge", "2d", 0.5, 0, 0.5], ["O", "4e", 0.1603, 0.1864, 0.3554], ["O", "4e", 0.3534, 0.7023, 0.6571]], "relaxed_in": "r²SCAN", "starting_structure": "a calculated one from the Alexandria database"}, "ground_state": {"method": "r²SCAN", "program": "our DFT code", "energy_above_hull_meV_per_atom": 46, "magnetic_order": "none"}, "notes_on_the_results": {"notes": ["Aligned by the mean electrostatic potential, HSE06's valence-band top lies 0.76 eV below r²SCAN's, and its conduction-band bottom 0.53 eV above r²SCAN's, whose gap is 1.93 eV with the supercell's settings. Unless it is said below, a deep level stays put while those edges move, so its depth changes by that edge's shift.", "The formation energies and levels are from single points in our DFT code with r²SCAN, at the same k-point, on the structures that VASP relaxed: the perfect cell's and the defect's at charges of +2, +1, 0, −1 and −2. The elements' energies are our DFT code's too, as the chemical potentials are. The structures, the spins, the orbitals that decide which states count and the relaxation that follows a capture are VASP's. So are r²SCAN's own gap and band edges above.", "At a charge of +2, it has 6 O at 1.80 to 1.89 Å, where Ti had 6 O at 1.94 to 1.97 Å. At a charge of +1, with one unpaired electron and 73% of the atoms' spin on one Cr, it has 6 O at 1.86 to 1.89 Å, where Ti had 6 O at 1.94 to 1.97 Å. At a charge of 0, with two unpaired electrons and 88% of the atoms' spin on one Cr, it has 6 O at 1.91 Å, where Ti had 6 O at 1.94 to 1.97 Å. At a charge of −1, with three unpaired electrons and 94% of the atoms' spin on one Cr, it has 6 O at 1.95 to 1.98 Å, where Ti had 6 O at 1.94 to 1.97 Å.", "These energies put the crystal 46 meV per atom above its competing phases of other formulas, so it is taken as level with them, which narrows the chemical potentials' range or fixes them.", "At a charge of 0 the defect can capture an electron from the conduction-band bottom, which frees 1.73 eV. The atoms then move, by 1.3 amu^½ Å in mass-weighted distance, and give 0.80 eV to phonons, so the emission peaks at 0.93 eV. Of that relaxation, 0.34 eV is the correction for the cell's size, mostly for the ions' polarisation beyond it. The motion and its forces are only those within the cell. By the forces that set off that motion, the phonons' mean energy is 82 meV, and so the Huang–Rhys factor is 9.8. That makes the band 0.60 eV wide at half its height in the cold, and 0.63 eV at 300 K. The two states' parabolas cross 0.27 eV up, which is the classical barrier to capture without light. Any error in HSE06's gap passes into these energies. Stiff modes rule the phonons' mean energy, so the Huang–Rhys factor is a lower bound. This isn't the light of a transition within Cr's own d or f shells, which wasn't calculated. In our tests in GaN, this method's emission peaks were 0.15 to 0.9 eV too low.", "At a charge of 0 at least one starting structure didn't settle, or rearranged the whole cell, and is left out. Where Cr has a partly filled d or f shell, its levels are less sure, since r²SCAN misplaces such a shell. At a charge of +2 a state with two unpaired electrons lay lowest in PBEsol, but had some of its charge in a band. So the one that was kept, with no unpaired electrons, may be an excited state, and that charge more stable than it seems. That near the valence-band top, and at so high a charge, (+2/+1) may not lie in the gap at all, given the error of the correction for the cell's size.", "With the Fermi level at the valence-band top, the formation energy is 7.12 eV at a charge of −2. By these runs that charge is never stable, and in a larger cell the defect may not keep it.", "O₂ is taken as no richer than at 1000 K and 1 bar, and all else is at 0 K. With the Fermi level less than 0.74 eV above the valence-band top, or less than 1.55 eV below the conduction-band bottom, its energy is below zero, so it would form until it had pushed the Fermi level back.", "The level (+2/+1) lies inside r²SCAN's own valence band, and would leave the gap if it moved with that edge to HSE06's. Only the nearest neighbours are listed, so longer bonds may be left out. In such a compound of Ti, HSE06's gap may be too wide as well as too narrow, and the levels' depths err with it. The edges' error also passes into the formation energies of charged states, and of those with a shallow or localised carrier."]}, "run_times": {"this_property": ["Our DFT code, r²SCAN single point (12 atoms, 72 k-points): 7 s on 4 vCPUs (Intel Xeon).", "Our DFT code, HSE06 single point with band energies (12 atoms, 90 k-points, bands at 1 k-point): 43 s on 16 vCPUs (Intel Xeon).", "Our DFT code, r²SCAN single point with band energies (12 atoms, 160 k-points, bands at 4 k-points): 13 s on 4 vCPUs (Intel Xeon).", "Our DFT code, r²SCAN DFPT Γ-point phonons, permittivity and Born charges with their ground state (12 atoms, 120 k-points, further k-points of its own for the field's response): 38 s on 16 vCPUs (AMD EPYC).", "Our DFT code, r²SCAN DFPT Γ-point phonons with their ground state (12 atoms, 480 k-points): 62 s on 16 vCPUs (AMD EPYC).", "pydefect, finite-size charge corrections, 27 runs: 2 to 3 s each on 4 vCPUs, summing to 67 s.", "Our DFT code, r²SCAN single point, 6 runs (96 atoms, 1 k-point): from 43 s (charged cell) to 2.5 min on 4 vCPUs (Intel Xeon), summing to 8.0 min.", "Its runs, timed or not, include those on the perfect crystal, and any on an element, but not those behind its hull of competing phases."]}}